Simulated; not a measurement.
{"material": "amorphous Si₈₉Ca₁₁ oxide", "family": "silicate glasses and oxynitrides", "design": {"base": "Si", "second": "Ca", "second_percent": 11, "third": null, "third_percent": 0, "fourth": null, "fourth_percent": 0, "nitrogen": 0}, "nominal_atomic_percent": {"Ca": 3.81, "O": 65.4, "Si": 30.8}, "method": "One cell of this glass, which learned potentials quenched from the melt and DFT then relaxed. One cell's values scatter about the glass's. Springs kept the hot anions from pairing. So fast a quench leaves more disorder than a real glass has, and the composition may really crystallise or unmix. VASP then calculated the cells in r²SCAN+rVV10 at one k-point, without spin. A cell counts as relaxed if no force is over 0.15 eV/Å. A learned potential proposes how the ions follow a strain or a field, and directions in which it slides are pinned. That can leave one cell's modulus a fifth too high. The moduli are Voigt's averages, an upper bound. Neighbours are counted within 1.32 times the cation's usual distance to its three nearest anions, and their means are over the cations. The mean bond length averages each kind of bond's median. The formation energy is from the elements' crystals and molecules, whose runs had their own cutoff and k-meshes, with no correction. The electrons' responses are plain r²SCAN's. The spectrum is of independent electrons on a finer mesh, with the empty bands raised by HSE06's shift. Tauc's line is fitted where α is 30,000 to 200,000 per cm, and no gap is given where it ends well below the cells' lowest transitions. The index is at 633 nm, from ε∞ in a finite field, with that spectrum's dispersion.", "check_against_measurements": {"summary": "Against measurements on dense films and bulk glasses of oxides and oxynitrides, this method's mean error, and its root-mean-square error in a change, were: density 1% low and 5% (45 cases); Young's modulus 18% low and 21% (29 cases); index 1% high and 3% (34 cases); dielectric constant κ 3% low and 37% (76 cases); Tauc gap 13% low and 23% (31 cases, and 1 with no value). Over amorphous materials of all sorts, they were 1% high and 2% for 50 bond lengths, and 1% high and 13% for 53 coordination numbers. No formation energy or thermal conductivity was compared.", "properties": {"density": {"bar": "met", "least_change_taken_as_resolved": "12%"}, "Young's modulus": {"bar": "missed, with an error in a change of 21% (23% among films), against a bar of 11% and 64% for predicting no change", "least_change_taken_as_resolved": "26%"}, "refractive index": {"bar": "missed, with an error in a change of 4.1% among films, against a bar of 3.5% and 19% for predicting no change", "least_change_taken_as_resolved": "7%"}, "dielectric constant κ": {"bar": "missed, with an error in a change of 37% (45% among films), against a bar of 15% and 90% for predicting no change", "least_change_taken_as_resolved": "57%"}, "Tauc gap": {"bar": "missed, with an error in a change of 23%, against a bar of 9% and 39% for predicting no change", "least_change_taken_as_resolved": "26%"}, "mean bond length": {"bar": "missed, with an error in a change of 2.7% among films, against a bar of 2% and 22% for predicting no change", "least_change_taken_as_resolved": "4%"}, "mean coordination number": {"bar": "missed, with an error in a change of 13% (15% among films), against a bar of 10% and 69% for predicting no change", "least_change_taken_as_resolved": "17%"}}}, "atoms_in_the_cell": {"Ca": 4, "O": 66, "Si": 31}, "density_g_per_cm3": 2.34, "youngs_modulus_gpa": 51.092, "mean_coordination": 4.086, "mean_bond_length_angstrom": 1.716, "formation_energy_ev_per_atom": -2.982, "static_dielectric_constant": 5.058, "refractive_index": 1.502, "tauc_gap_ev": 7.098, "bulk_modulus_gpa": 29.119, "shear_modulus_gpa": 21.155, "electronic_dielectric_constant": 2.229, "hse06_gap_between_levels_at_gamma_ev": 5.857, "failures": [], "structure_from_the_learned_potential": {"cubic_cell_side_angstrom": 11.489, "positions_angstrom": {"Ca": [[10.667, 9.624, 2.988], [8.534, 2.323, 10.704], [7.106, 10.326, 2.053], [1.152, 6.012, 2.109]], "O": [[1.21, 5.314, 6.368], [2.271, 6.692, 8.436], [6.943, 4.725, 2.388], [6.582, 2.676, 0.676], [7.458, 4.605, 9.075], [11.416, 4.412, 1.301], [10.387, 9.47, 5.25], [2.688, 3.507, 7.409], [2.142, 9.261, 0.232], [5.741, 5.372, 4.574], [7.965, 7.041, 7.979], [4.124, 10.461, 9.228], [10.67, 7.38, 2.98], [10.907, 2.581, 3.211], [5.396, 0.843, 2.035], [7.973, 6.743, 3.764], [5.002, 0.891, 10.898], [8.943, 0.316, 11.284], [5.356, 11.253, 7.067], [0.839, 0.582, 4.221], [8.739, 6.737, 1.349], [6.513, 5.865, 0.005], [7.101, 2.278, 3.268], [0.869, 10.083, 9.598], [2.036, 2.317, 2.744], [4.866, 3.689, 9.056], [8.944, 6.303, 10.324], [0.652, 4.976, 9.561], [9.904, 9.495, 10.301], [3.799, 9.246, 6.796], [6.022, 7.363, 6.204], [2.901, 4.822, 2.52], [5.41, 6.322, 9.239], [0.09, 3.277, 7.582], [3.436, 1.502, 8.887], [7.038, 8.066, 10.924], [10.716, 9.238, 7.801], [5.477, 0.731, 4.707], [8.315, 10.459, 3.952], [1.884, 7.753, 5.998], [4.873, 2.276, 6.806], [4.389, 7.838, 11.077], [9.227, 9.749, 1.366], [0.731, 11.069, 6.612], [10.202, 3.153, 9.824], [3.96, 8.075, 4.33], [11.485, 10.806, 0.484], [2.005, 6.693, 11.141], [2.222, 9.96, 4.715], [9.424, 11.221, 6.495], [9.911, 5.211, 8.146], [6.076, 8.987, 8.199], [2.435, 0.201, 10.925], [3.91, 2.794, 0.971], [5.946, 4.896, 7.065], [0.067, 7.552, 9.623], [3.754, 6.009, 6.326], [4.485, 2.861, 3.489], [7.885, 9.115, 6.282], [5.608, 6.976, 2.558], [5.084, 9.495, 2.301], [8.956, 3.157, 1.494], [1.203, 2.963, 5.195], [3.063, 0.645, 5.867], [3.128, 7.619, 1.889], [9.692, 4.937, 3.202]], "Si": [[7.416, 3.259, 2.009], [4.821, 9.946, 7.845], [3.956, 2.777, 8.051], [8.785, 10.118, 5.402], [8.596, 5.801, 8.827], [1.739, 11.356, 5.368], [1.336, 10.513, 11.085], [4.48, 8.131, 2.769], [5.155, 1.816, 0.721], [5.729, 7.064, 10.662], [2.279, 6.423, 6.829], [3.289, 3.318, 2.427], [1.284, 3.714, 6.615], [3.743, 0.368, 9.983], [6.582, 5.977, 3.343], [7.928, 6.758, 11.488], [5.324, 5.929, 6.009], [7.038, 8.115, 7.195], [0.854, 2.176, 3.816], [10.938, 4.104, 8.843], [5.905, 4.876, 8.664], [2.949, 7.879, 0.295], [4.669, 0.846, 6.098], [10.339, 3.784, 2.238], [10.795, 10.313, 6.621], [3.028, 8.752, 5.447], [9.346, 6.498, 2.863], [9.814, 10.525, 0.093], [5.588, 1.697, 3.441], [1.242, 6.452, 9.68], [11.11, 9.069, 9.34]]}}, "structure_relaxed_by_dft": {"cubic_cell_side_angstrom": 11.398, "positions_angstrom": {"Ca": [[10.957, 9.569, 3.065], [8.408, 2.146, 10.534], [7.101, 10.309, 2.028], [1.168, 5.973, 2.054]], "O": [[1.118, 5.19, 6.26], [2.295, 6.531, 8.293], [6.996, 4.745, 2.309], [6.557, 2.699, 0.611], [7.371, 4.52, 9.063], [0.037, 4.364, 1.14], [10.17, 9.595, 5.202], [2.644, 3.466, 7.317], [2.055, 9.168, 0.307], [5.821, 5.256, 4.532], [7.881, 6.927, 7.916], [4.046, 10.351, 9.186], [10.735, 7.349, 2.974], [10.843, 2.549, 3.059], [5.381, 0.873, 1.989], [8.03, 6.699, 3.764], [4.994, 0.925, 10.762], [8.745, 0.177, 11.351], [5.275, 11.089, 6.984], [0.78, 0.505, 4.09], [8.742, 6.829, 1.334], [6.472, 5.92, 0.045], [7.114, 2.297, 3.195], [0.854, 10.048, 9.574], [2.082, 2.237, 2.707], [4.763, 3.642, 9.034], [8.907, 6.234, 10.251], [0.643, 4.887, 9.475], [9.893, 9.317, 10.424], [3.649, 9.131, 6.786], [5.942, 7.267, 6.139], [2.855, 4.789, 2.598], [5.351, 6.273, 9.183], [0.068, 3.132, 7.536], [3.32, 1.456, 8.815], [7.042, 8.084, 10.771], [10.518, 9.315, 7.816], [5.455, 0.747, 4.661], [7.89, 10.606, 4.062], [1.819, 7.595, 5.867], [4.83, 2.215, 6.789], [4.371, 7.887, 10.94], [9.308, 9.677, 1.635], [0.62, 11.111, 6.566], [10.127, 3.014, 9.798], [3.939, 8.111, 4.279], [0.007, 10.809, 0.57], [2.029, 6.641, 10.992], [2.039, 9.825, 4.703], [9.186, 11.263, 6.542], [9.812, 5.063, 8.089], [5.959, 8.84, 8.167], [2.456, 0.208, 10.947], [3.904, 2.841, 0.942], [5.867, 4.808, 7.038], [0.109, 7.49, 9.417], [3.696, 5.859, 6.124], [4.505, 2.876, 3.46], [7.799, 9.054, 6.289], [5.647, 6.977, 2.604], [5.05, 9.461, 2.182], [8.938, 3.151, 1.353], [1.152, 2.822, 5.134], [3.018, 0.601, 5.765], [3.165, 7.514, 1.852], [9.737, 4.932, 3.046]], "Si": [[7.423, 3.269, 1.926], [4.72, 9.814, 7.801], [3.881, 2.729, 8.002], [8.544, 10.185, 5.404], [8.521, 5.699, 8.772], [1.65, 11.272, 5.319], [1.322, 10.465, 11.066], [4.487, 8.108, 2.73], [5.135, 1.847, 0.681], [5.711, 7.094, 10.552], [2.239, 6.264, 6.685], [3.289, 3.305, 2.421], [1.224, 3.599, 6.539], [3.701, 0.361, 9.926], [6.634, 5.947, 3.326], [7.909, 6.782, 11.393], [5.289, 5.81, 5.93], [6.952, 8.014, 7.145], [0.842, 2.108, 3.709], [10.845, 3.972, 8.802], [5.823, 4.809, 8.638], [2.944, 7.831, 0.274], [4.623, 0.81, 6.031], [10.332, 3.761, 2.066], [10.571, 10.38, 6.621], [2.939, 8.656, 5.401], [9.378, 6.511, 2.822], [9.758, 10.394, 0.276], [5.606, 1.711, 3.402], [1.255, 6.359, 9.543], [11.015, 9.016, 9.311]]}}, "run_times": ["melt and quench on the learned potential PET-MAD-S 1.6 (with VASP's single points, to correct its pressure), 6 runs (99 to 101 atoms): 4,015 to 10,572 s each on 4 vCPUs (AMD EPYC).", "r²SCAN+rVV10 relaxation in VASP, 6 runs (99 to 101 atoms): 356 to 1,188 s each on 16 vCPUs (AMD EPYC, Intel Xeon).", "r²SCAN response to a field in VASP, 4 runs (99 to 101 atoms): 889 to 4,479 s each on 16 vCPUs (AMD EPYC, Intel Xeon).", "r²SCAN+rVV10 force constants in VASP, 4 runs (99 to 101 atoms): 404 to 680 s each on 16 vCPUs (AMD EPYC, Intel Xeon).", "r²SCAN+rVV10 elastic constants in VASP, 6 runs (99 to 101 atoms): 658 to 1,236 s each on 16 vCPUs (AMD EPYC, Intel Xeon).", "HSE06 levels in VASP, 4 runs (99 to 101 atoms): 158 to 187 s each on 16 vCPUs (AMD EPYC, Intel Xeon).", "r²SCAN optical spectrum in VASP, 4 runs (99 to 101 atoms): 426 to 767 s each on 16 vCPUs (AMD EPYC, Intel Xeon)."]}